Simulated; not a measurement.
{"formula": "C6H10Br2N2", "space_group": "P2_1/c", "property": "Bader charges", "method": {"name": "r²SCAN+rVV10, with Bader's analysis of the density", "program": "our DFT code", "known_error": "In our tests on over 100 crystals, our DFT code's and VASP's mean charges of an element differed by 0.01 e in the median, and by about 0.3 e at most, in perchlorates, where our DFT code's match a calculation with all the electrons."}, "notes": ["Sites are numbered by element in the order of the structure's list, and are given only where an element's atoms differ by 0.05 e or more.", "A Bader charge is not an oxidation state: in a salt it's usually smaller, and in an alloy it also counts how the atoms share the space.", "Our own script averages the atoms' charges, and gives any maximum of the density on a bond between two like atoms of a non-metal or metalloid to those atoms.", "The remaining notes are on the crystal's structure and ground state.", "In a crystal of molecules, the gap in r²SCAN+rVV10 was typically 35 to 45% narrower than by G₀W₀ in our tests."], "values": {"mean_charges_e": {"C": 0.09, "H": 0.33, "N": -1.19, "Br": -0.73}, "charges_of_unlike_sites_e": {"C1": 0.0, "C2": 0.0, "C3": 0.0, "C4": 0.27, "C5": 0.28, "C6": 0.03, "H1": 0.48, "H2": 0.08, "H3": 0.09, "H4": 0.48, "H5": 0.48, "H6": 0.1, "H7": 0.11, "H8": 0.48, "H9": 0.49, "H10": 0.48}, "mean_basin_volumes_Å3": {"C": 11.1, "H": 4.3, "N": 13.2, "Br": 42.1}}, "structure": {"cell": {"a": 8.311, "b": 8.043, "c": 13.562, "beta": 93.5}, "sites": [["C", "4e", 0.1879, 0.0752, 0.4134], ["C", "4e", 0.1879, 0.1537, 0.5046], ["C", "4e", 0.2237, 0.5928, 0.9073], ["C", "4e", 0.2248, 0.062, 0.5894], ["C", "4e", 0.2577, 0.6809, 0.994], ["C", "4e", 0.2599, 0.6065, 0.0862], ["H", "4e", 0.1367, 0.0922, 0.7294], ["H", "4e", 0.1561, 0.1449, 0.3469], ["H", "4e", 0.1556, 0.2162, 0.0097], ["H", "4e", 0.1805, 0.5819, 0.4607], ["H", "4e", 0.1992, 0.2315, 0.1775], ["H", "4e", 0.2233, 0.6542, 0.8361], ["H", "4e", 0.2872, 0.6776, 0.153], ["H", "4e", 0.3265, 0.5904, 0.5547], ["H", "4e", 0.3334, 0.1269, 0.7253], ["H", "4e", 0.3706, 0.614, 0.4353], ["N", "4e", 0.2236, 0.1432, 0.6852], ["N", "4e", 0.2861, 0.6416, 0.4873], ["Br", "4e", 0.0137, 0.5047, 0.6528], ["Br", "4e", 0.4789, 0.0287, 0.1821]], "relaxed_in": "r²SCAN+rVV10", "starting_structure": "a measured one from the Crystallography Open Database"}, "ground_state": {"method": "r²SCAN+rVV10", "program": "our DFT code", "energy_above_hull_meV_per_atom": 152, "magnetic_order": "none"}, "notes_on_the_results": {"notes": ["The basins leave out 3% of the cell, where the density is under 0.001 electrons per bohr³.", "The remaining notes are on the crystal's structure and ground state.", "Another structure of this formula, a measured one (COD 7101076) in space group P-1, made of separate Br and C₆H₁₀N₂ groups whose atoms are bonded differently, lies 7 meV per atom below the crystal."]}, "run_times": {"this_property": ["Our DFT code, r²SCAN+rVV10 single point with Bader charges (80 atoms, 48 k-points): 47 s on 16 vCPUs (Intel Xeon)."]}}